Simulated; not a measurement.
{"formula": "MgHfCoIr", "space_group": "F-43m", "property": "orbital make-up of the electronic states", "method": {"name": "r²SCAN, with Löwdin's projections of the states", "program": "our DFT code", "known_error": "In our tests on 61 crystals, our DFT code and VASP agreed within 0.05 eV on a centre and 1 point on a share nine times in ten, but another choice of orbitals often changes a share by 10 to 60% of itself, and typically moves a centre by 0.1 eV, or by 0.3 for an early metal's d and 0.7 for a metal's p."}, "notes": ["Our DFT code projects the states on free atoms' orbitals, made orthogonal by Löwdin's method, and our own script averages over energy, so counts and shares are approximate.", "A shell's centre is the mean energy of the middle 80% of its filled states, over all its element's atoms, and its marks are the means around their 10% and 90% points. Its count includes its share of the bonds, so a formally empty shell has one too.", "Energies are from the Fermi level, and states are counted down to −12 eV, or −17 for Hf 5d. A shell may have gaps between its marks, so its centre is a mean and needn't be a level. Weight in a distant band can pull a mark far out, and the centre too.", "Densities of states are of both spins, and are converged to about 5%, except beside narrow peaks and in dips. Those at the Fermi level are averaged over about 0.1 eV, so beside a steep edge they take in its tail.", "The rest of the states lies in shells that aren't named, such as most elements' outer s, or in no orbital, as between the atoms. Most metals' empty p shells aren't projected on, so their neighbours' counts and shares take in part of that weight.", "These states are calculated without spin–orbit coupling, which would split Hf 5d and Ir 5d.", "The remaining notes are on the crystal's structure and ground state.", "r²SCAN puts the magnetic metals Cr, Fe and Co too low in energy beside many of their compounds, so one that has been made can seem unstable, most of all where that element is among its competing phases.", "A non-collinear magnetic order, of which none was calculated, may be lower.", "r²SCAN can give a metal moments that are too large, or that the real one lacks, and can choose the wrong order."], "caution": "The crystal's structure or ground state is in some doubt; see the notes after the results.", "structure": {"cell": {"a": 6.276}, "sites": [["Mg", "4a", 0, 0, 0], ["Hf", "4b", 0.5, 0.5, 0.5], ["Co", "4c", 0.25, 0.25, 0.25], ["Ir", "4d", 0.75, 0.75, 0.75]], "relaxed_in": "r²SCAN", "starting_structure": "a calculated one from the Alexandria database"}, "values": {"filled_shells": {"Hf 5d": {"electrons_per_atom": 3.3, "centre_eV": -2.65, "lower_mark_eV": -4.6, "upper_mark_eV": -0.5}, "Co 3d": {"electrons_per_atom": 7.9, "centre_eV": -1.59, "lower_mark_eV": -3.2, "upper_mark_eV": -0.6}, "Ir 5d": {"electrons_per_atom": 8.2, "centre_eV": -2.88, "lower_mark_eV": -4.2, "upper_mark_eV": -1.3}}, "states_at_the_fermi_level_per_eV_per_atom": 0.36, "mean_states_per_eV_per_atom_in_ranges_from_the_fermi_level": {"−1.5 to 0 eV": 1.07, "−0.3 to 0 eV": 0.38, "0 to 0.3 eV": 0.36, "0 to 1.5 eV": 0.29}, "shares_at_the_fermi_level_percent": {"Hf 5d": 31, "Co 3d": 19, "Ir 5d": 14, "the rest": 36}, "states_at_the_fermi_level_per_eV_per_atom_of_its_element": {"Hf 5d": 0.45, "Co 3d": 0.28, "Ir 5d": 0.2}}, "ground_state": {"method": "r²SCAN", "program": "our DFT code", "energy_above_hull_meV_per_atom": 17, "magnetic_order": "antiferromagnetic"}, "notes_on_the_results": {"notes": ["Within 1.5 eV of the Fermi level the density of states, per eV and atom and averaged over about 0.1 eV, is highest (1.88) at −1.05 eV. It stays above half of that from −1.28 to −0.38 eV. Within 1.5 eV of the Fermi level it is lowest (0.22) at +0.55 eV.", "The remaining notes are on the crystal's structure and ground state.", "In its magnetic order, a distortion strains the crystal by up to 0.6%, which is averaged out in the structure that is given."]}, "run_times": {"this_property": ["Our DFT code, r²SCAN single point with density of states (8 atoms, 384 k-points, 2,475-point k-mesh for the density of states, spin-polarised): 52 s on 16 vCPUs (AMD EPYC)."]}}